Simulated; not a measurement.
{"formula": "CaMgAg6", "space_group": "Pmm2", "property": "relaxed structure and formation energy", "method": {"name": "r²SCAN", "program": "dft", "known_error": "On alloys and other crystals with few anions or none in our tests, it missed measured formation enthalpies by 0.05 eV per atom and volumes by 1.5% on average. Its competing phases and elements may have used any of our builds. Put on one zero, their energies agreed within 0.13 meV per atom in nine of ten, but about one magnetic run in fifty ended in another state."}, "notes": ["A learned potential took the relaxation's first steps, and DFT finished it. No distortion of lower symmetry was looked for, except any that an order of spins or orbitals brings, so the crystal may be unstable against one.", "The hull is built from a list of measured and predicted phases of these elements, in the same method. Most of those were relaxed by a learned potential and then loosely by DFT, which in a few left the potential's cell as it was.", "In our tests the cohesive energies of 22 transition metals missed by 0.4 eV per atom on average, and a compound carries its elements' errors in proportion.", "The states at the Fermi level are averaged over about 0.1 eV.", "A label such as Ag1 counts that element's sites, in the structure's order.", "The formation energy is relative to fcc Ca, hcp Mg and fcc Ag.", "Our list of phases has no other structure of this formula, so none was compared."], "values": {"formation_energy_eV_per_atom": -0.146, "energy_above_hull_meV_per_atom": 39, "cohesive_energy_eV_per_atom": 2.77, "band_gap_eV": 0.0, "states_at_fermi_level_per_eV_per_atom": 0.31, "unenhanced_sommerfeld_coefficient_mJ_per_K2_per_mol_of_atoms": 0.73, "density_g_per_cm3": 7.81, "volume_Å3_per_atom": 18.91, "magnetic_order": "none", "dimensions_of_bonding": 3, "is_polar": true, "nearest_neighbours_Å": {"Ag–Ag": 2.83, "Mg–Ag": 2.92, "Ca–Ag": 3.02}, "neighbours": {"Ca": "12 Ag at 3.02 to 3.09 Å [anticuboctahedron]", "Mg": "12 Ag at 2.92 to 3.03 Å [anticuboctahedron]", "Ag1": "2 Mg at 2.94 Å, 8 Ag (4 at 2.94, 2 at 2.95 and 2 at 2.96 Å) and 2 Ca at 3.02 Å [anticuboctahedron]", "Ag2": "8 Ag (2 at 2.84, 4 at 2.97 and 2 at 3.26 Å), 2 Mg at 3.03 Å and 2 Ca at 3.09 Å [anticuboctahedron]", "Ag3": "8 Ag at 2.83 to 3.20 Å, 2 Mg at 2.96 Å and 2 Ca at 3.03 and 3.06 Å [anticuboctahedron]", "Ag4": "8 Ag at 2.83 to 3.26 Å, 2 Mg at 2.92 and 2.99 Å and 2 Ca at 3.04 Å [anticuboctahedron]"}, "lowest_mixture_of_other_formulas": [{"formula": "Ca2Ag7", "space_group": "Cmcm", "share_of_atoms": 0.562, "formation_energy_eV_per_atom": -0.218, "structure_is_from": "the Materials Project"}, {"formula": "MgAg3", "space_group": "Cmcm", "share_of_atoms": 0.375, "formation_energy_eV_per_atom": -0.13, "structure_is_by_analogy": true}, {"formula": "MgAg", "space_group": "Pm-3m", "share_of_atoms": 0.062, "formation_energy_eV_per_atom": -0.211, "structure_is_from": "the Materials Project"}], "energy_above_that_mixture_meV_per_atom": 39}, "structure": {"cell": {"a": 4.84, "b": 6.031, "c": 5.183}, "sites": [["Ca", "1a", 0, 0, 0], ["Mg", "1d", 0.5, 0.5, 0.3154], ["Ag", "1b", 0, 0.5, 0.9939], ["Ag", "1c", 0.5, 0, 0.3705], ["Ag", "2g", 0, 0.265, 0.4957], ["Ag", "2h", 0.5, 0.2658, 0.8231]], "relaxed_in": "r²SCAN", "before_relaxation": {"source": "a calculated one from the Alexandria database", "space_group": "Pmm2", "cell": {"a": 4.902, "b": 6.132, "c": 5.18}, "sites": [["Ca", "1a", 0, 0, 0], ["Mg", "1d", 0.5, 0.5, 0.3268], ["Ag", "1b", 0, 0.5, 0.9959], ["Ag", "1c", 0.5, 0, 0.3739], ["Ag", "2g", 0, 0.2656, 0.4963], ["Ag", "2h", 0.5, 0.2655, 0.8329]]}}, "notes_on_the_results": {"notes": ["No lower state came from starting with parallel spins."]}, "run_times": {"relaxation_and_ground_state": ["The learned potential PET-MAD, first guess at the structure, which DFT may not use (8 atoms): 10 s on 4 vCPUs (Intel Xeon).", "r²SCAN single point, 5 runs (8 atoms): from 16 s (200 k-points, light settings) to 40 s (588 k-points) on 4 vCPUs (AMD EPYC), summing to 2.0 min.", "r²SCAN relaxation, 2 runs (8 atoms): 14 s (280 k-points, 5 steps) and 19 s (588 k-points, 4 steps) on 16 vCPUs (AMD EPYC).", "r²SCAN single point with band energies (8 atoms, 300 k-points, bands at 270 k-points): 21 s on 16 vCPUs (AMD EPYC).", "Together these used 23 vCPU-minutes."]}}